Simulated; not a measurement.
{"subject": "Diffusion of one Mo adatom on two layers of pseudomorphic Nb on W(110)", "series": ["Adatoms on two layers of pseudomorphic Nb on W(110), in which the adatom changes", "Mo adatoms on W(110), with a pseudomorphic cap beneath them, in which the cap changes"], "substrate": "The cell has Nb₃₂W₄₈ and one adatom, in 10.95 × 10.95 Å at 109°, and is 24.4 Å high. It was cut from the bcc crystal (a = 3.162 Å in r²SCAN+rVV10), with close-packed rows along x, and its lowest 32 atoms are held. The added element's arrangement is a chosen model, begun on the sites that continue the metal's own stacking, and wasn't compared with others, such as mixed, clustered or misfitted ones. The clean slab was relaxed in each semilocal method, also from one random shake, which found nothing lower by over 0.02 eV. No other reconstruction was tried, whatever the real face does.", "method": {"r²SCAN+rVV10": "Plane-wave PAW in the DFT code, with a cutoff of 450 eV (the middle of a smooth one), 3 × 3 k-points centred on Γ, Gaussian smearing of 0.15 eV extrapolated to zero, and a dipole correction. Spin is collinear, with a free moment. Each site and saddle is converged to 0.03 eV/Å on DFT's own forces, and each saddle's DFT curvature along its path is negative or nearly zero, unless a doubt says otherwise. Forces had an SCF tolerance of 1e-6 eV an atom, which is looser than the default. Each energy had the default, and the program's search for lower electronic states.", "PBEsol": "Converged in the same way at its own lattice constant (-0.2%), with a cutoff of 420 eV. Its points began at r²SCAN+rVV10's, and it had no search of its own for other sites or paths.", "RPBE": "Converged in the same way at its own lattice constant (+1.1%), with a cutoff of 420 eV. Its points began at r²SCAN+rVV10's, and it had no search of its own for other sites or paths.", "search": "The learned potential PET-MAD-S v1.6.0 and then PET-OMat-S v1.0.0, corrected to this case's 12 r²SCAN+rVV10 points, proposed the structures. From 6 unlike places it found 1 site and traced 2 paths between sites, and 2 exchanges with one surface atom, of which DFT followed the lowest if it came within about 0.6 eV of the hops. Every energy here is DFT's, but which sites a saddle joins, and the stability of each point in other directions, rest on that corrected potential. An exchange that DFT didn't follow can still end far below the adatom's lowest site.", "left_out": "The energies have no zero-point or thermal part, and no spin–orbit coupling. The cell is neutral, and the surface has no defects but those named."}, "known_errors": ["No measurement on a strained, capped, alloyed or partly covered metal was compared. Against 87 measured barriers on flat faces, mostly of metals, r²SCAN+rVV10's median error is 26% (0.08 eV), more often too high than too low, which misses our mark of 20%. Between cases that share an adatom or a substrate and differ by over 0.1 eV, it has the right order in 169 of 186 pairs, with a mean error of 47% of the mean difference. The measurements have errors too, and those of different laboratories sometimes differ severalfold. On the 67 that all three have, the median errors are 25% in r²SCAN+rVV10, 26% in PBEsol and 19% in RPBE.", "Against 26 measured adsorption energies of metal atoms, nearly all on metals, r²SCAN+rVV10's median error is 26% (0.53 eV; always guessing the measured median gives 15%), and it binds too strongly in 21. That misses our mark of 10%.", "A harder search from other starts, begun on another potential, was made for 24 random cases of this sort. It changed none of 31 barriers by over 0.03 eV, and 2 more had a value in only one of the searches. Rearranged structures are only met by chance, and it met one over 0.1 eV below the usual search's lowest in 1 of those cases. In one its lowest site was 1.6 eV (20%) higher.", "In 15 random cases on flat metals, two more layers with a finer k-mesh and more vacuum changed barriers by a mean of 0.01 eV (2% of their mean size) and at most 0.03 eV, and adsorption energies by a mean of 0.04 eV (1% or less of their mean size) and at most 0.14 eV. In 1 case the larger cell gave no barrier. In one more the two cells' lowest sites were unlike structures, 2.8 eV apart.", "In 11 random cases on flat metals, a wider cell changed barriers by a mean of 0.01 eV (3% of their mean size) and at most 0.07 eV, and adsorption energies by a mean of 0.04 eV (1% of their mean size) and at most 0.11 eV. In one more the two cells' lowest sites were unlike structures, 1.1 eV apart."], "meanings": "An adsorption energy is from the clean slab and the free atom, and is negative where the atom binds. A barrier for hopping is the highest saddle on the lowest route that was found from the adatom's lowest site to a copy of it, less that site's energy. A structure counts as rearranged, and not as a site, if an atom of the slab has left its place, or if the adatom lies over 2 Å below where it would touch the slab from above (by covalent radii).", "energies_eV": {"barrier for hopping, in the easiest direction": {"r²SCAN+rVV10": 0.236, "PBEsol": 0.261, "RPBE": 0.237}, "adsorption energy": {"r²SCAN+rVV10": -3.74, "PBEsol": -4.852, "RPBE": -3.719}}, "agreement_between_methods": ["The barrier for hopping spans 0.025 eV among these 3 methods, or 10% of their mean size.", "The adsorption energy spans 1.133 eV among these 3 methods, or 28% of their mean size.", "They agree on the sign of each energy that more than one of them gives."], "rates_per_second": {"about": "At 25, 100, 250 and 400 °C, for crossing one copy of that saddle from the site that its barrier counts from, by transition-state theory with no tunnelling or recrossing. Every method takes r²SCAN+rVV10's prefactors, which treat the adatom alone, on a held slab, as a quantum harmonic oscillator. The prefactors haven't been checked against measurements, and an error of 0.1 eV in a barrier changes a rate 49-fold at 25 °C and 5.6-fold at 400 °C.", "hopping, in the easiest direction": {"prefactor": "1.7e12, 1.7e12, 1.7e12, 1.7e12 (from vibrations of 1.4, 3.5 and 6.3 THz at the site, and 3.2 and 5.7 THz across the saddle)", "r²SCAN+rVV10": "1.7e8, 1.1e9, 8.8e9, 2.8e10", "PBEsol": "6.5e7, 5.0e8, 5.1e9, 1.8e10", "RPBE": "1.6e8, 1.0e9, 8.6e9, 2.8e10", "fastest_over_slowest": "2.6, 2.2, 1.7, 1.5"}}, "routes_in_r²SCAN+rVV10": {"barrier for hopping, in the easiest direction": "Routes of this height span the whole plane. On the corrected potential one of them has 1 move, of 2.7 Å, and advances by (-2.7, 0.0) Å."}, "sites_and_saddles_in_r²SCAN+rVV10": {"lowest site": {"place": "a long bridge (the lattice's own site)", "nearest_neighbours_A": "2 Nb at 2.43, 1 Nb at 2.80, 1 Nb at 2.84", "height_over_the_clean_slab's_outermost_atom_A": 1.71, "most_displaced_atom_of_the_slab": "Nb, by 0.11 Å", "adatom's_Bader_charge_e": -0.43, "adatom's_Hirshfeld_moment_muB": 0.0, "change_in_the_work_function_eV": -0.32, "atoms_around_the_adatom_A": "Mo 0.00 0.00 0.00; Nb 0.91 1.34 -1.81; Nb -0.96 -1.30 -1.81; Nb 1.85 -1.31 -1.63; Nb -1.90 1.34 -1.63; Nb -0.02 0.02 -4.16"}, "saddle of the hop": {"energy_over_the_lowest_site_eV": 0.236, "place": "a short bridge", "nearest_neighbours_A": "2 Nb at 2.39", "height_over_the_clean_slab's_outermost_atom_A": 1.79, "most_displaced_atom_of_the_slab": "Nb, by 0.13 Å", "adatom's_Bader_charge_e": -0.38, "adatom's_Hirshfeld_moment_muB": 0.63, "cell's_moment_muB": 0.71, "change_in_the_work_function_eV": -0.33, "adatom's_rough_share_of_the_motion_along_the_path": 0.93, "atoms_around_the_adatom_A": "Mo 0.00 0.00 0.00; Nb 0.49 -1.38 -1.89; Nb -0.49 1.38 -1.89; Nb 2.25 1.23 -1.73; Nb -2.26 -1.24 -1.73; Nb 3.27 -1.33 -1.76; Nb -3.27 1.33 -1.76"}}, "clean_surface": {"work_function_eV": {"r²SCAN+rVV10": 4.84, "PBEsol": 4.75, "RPBE": 4.5}, "top_layer's_d_band_centre_from_the_Fermi_level_eV": {"r²SCAN+rVV10": {"Nb": 0.98}}}, "free_atom": {"moment_muB": {"r²SCAN+rVV10": 6.0, "PBEsol": 6.0, "RPBE": 6.0}}, "run_times": ["r²SCAN+rVV10 relaxation of a bulk metal in the DFT code (1 atoms): 9 s on 8 vCPUs (AMD EPYC).", "r²SCAN+rVV10 relaxation of a clean slab (80 atoms): 554 s on 16 vCPUs (AMD EPYC).", "search for sites and paths on the learned potential PET-MAD-S v1.6.0 (81 atoms): 183 s on 8 vCPUs (Intel Xeon).", "r²SCAN+rVV10 single points that steer the search in the DFT code, 3 runs (81 atoms): 308 to 629 s each on 16 vCPUs (AMD EPYC, Intel Xeon).", "search for sites and paths on the learned potential PET-OMat-S v1.0.0, corrected to the DFT points so far, 2 runs (81 atoms): 187 to 331 s each on 8 vCPUs (AMD EPYC).", "r²SCAN+rVV10 points that settle a minimum, and its search for lower states, in the DFT code (81 atoms): 1,153 s on 16 vCPUs (AMD EPYC).", "r²SCAN+rVV10 points that settle a saddle, and its search for lower states, in the DFT code (81 atoms): 1,048 s on 16 vCPUs (AMD EPYC).", "r²SCAN+rVV10 single point of a clean slab, with the search for lower states, in the DFT code (80 atoms): 842 s on 16 vCPUs (Intel Xeon 6975P-C).", "r²SCAN+rVV10 states of a free atom in the DFT code (1 atoms): 25 s on 8 vCPUs (AMD EPYC).", "r²SCAN+rVV10 single points for the adatom's vibrations in the DFT code, 2 runs (81 atoms): 396 to 1,133 s each on 16 vCPUs (AMD EPYC, Intel Xeon).", "PBEsol relaxation of a bulk metal in the DFT code (1 atoms): 8 s on 8 vCPUs (AMD EPYC).", "PBEsol relaxation of a clean slab, 2 runs (80 atoms): 40 to 254 s each on 16 vCPUs (AMD EPYC).", "PBEsol single point of a clean slab, with the search for lower states, in the DFT code (80 atoms): 326 s on 16 vCPUs (AMD EPYC).", "PBEsol states of a free atom in the DFT code (1 atoms): 10 s on 8 vCPUs (AMD EPYC).", "PBEsol points that settle a minimum, and its search for lower states, in the DFT code (81 atoms): 778 s on 16 vCPUs (AMD EPYC 9755).", "PBEsol points that settle a saddle, and its search for lower states, in the DFT code (81 atoms): 1,418 s on 16 vCPUs (Intel Xeon Platinum 8488C).", "RPBE relaxation of a bulk metal in the DFT code (1 atoms): 7 s on 8 vCPUs (AMD EPYC).", "RPBE relaxation of a clean slab, 2 runs (80 atoms): 35 to 263 s each on 16 vCPUs (AMD EPYC).", "RPBE single point of a clean slab, with the search for lower states, in the DFT code (80 atoms): 302 s on 16 vCPUs (AMD EPYC).", "RPBE states of a free atom in the DFT code (1 atoms): 9 s on 8 vCPUs (AMD EPYC).", "RPBE points that settle a minimum, and its search for lower states, in the DFT code (81 atoms): 438 s on 16 vCPUs (AMD EPYC).", "RPBE points that settle a saddle, and its search for lower states, in the DFT code (81 atoms): 1,723 s on 16 vCPUs (Intel Xeon Platinum 8375C)."]}